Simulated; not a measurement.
{"formula": "Ba2CaF6", "space_group": "Immm", "property": "point defect", "of": {"defect": "interstitial F"}, "method": {"name": "HSE06 supercell at one k-point, with the atoms held where r²SCAN left them after a search in PBEsol, and corrected for its size", "program": "VASP 6.6.1, with our DFT code for the band gap and the permittivities, and pydefect 0.10.1 for the correction"}, "notes": ["Charges from +1 to −1 were calculated, in a supercell of 72 atoms whose images lie 10.3 Å apart. There, at one mean-value k-point, away from Γ, VASP relaxed eleven defect structures with PBEsol, and then, with r²SCAN, the best at each charge that the defect held. A relaxation stops, often at its first step in the second functional, once it is predicted to gain under 4 meV more in the first or 8 meV in the second, and that gain is counted. One that runs out of steps may have up to 50 meV left. The size correction (after Kumagai and Oba) uses a static permittivity of 7.6 to 11.1 by axis.", "Each charge's spin was chosen at a k-point that splits degenerate levels, and in PBEsol unless another came close there, so a higher one may be the true one. Only its likeliest places were calculated, so a lower one may have been missed. Only the nearest neighbours are listed, so longer bonds may be left out.", "The remaining notes are on the crystal's structure and ground state.", "The gap of a halide in r²SCAN is typically 25 to 35% too narrow, by our tests."], "caution": "Some of these results are doubtful; see the notes after them.", "structure": {"cell": {"a": 4.219, "b": 5.993, "c": 12.493}, "sites": [["Ba", "4i", 0, 0, 0.3368], ["Ca", "2a", 0, 0, 0], ["F", "4h", 0, 0.278, 0.5], ["F", "8l", 0, 0.2347, 0.1536]], "relaxed_in": "r²SCAN", "starting_structure": "a calculated one from the Alexandria database"}, "values": {"host_band_gap_eV": 8.66, "stable_charges": [1, 0, -1], "transition_levels": [{"charges": "+1/0", "above_valence_band_eV": 0.95, "below_conduction_band_eV": 7.71}, {"charges": "0/-1", "above_valence_band_eV": 1.24, "below_conduction_band_eV": 7.42}]}, "ground_state": {"method": "r²SCAN", "program": "our DFT code", "energy_above_hull_meV_per_atom": 43, "magnetic_order": "none"}, "notes_on_the_results": {"notes": ["VASP then ran HSE06 on three of the defect's structures and on the perfect cell, with the atoms held. Those are the states that were stable in r²SCAN or might become so, and the hybrid hasn't tested any other charge. The valence-band top is the perfect cell's highest level, moved by r²SCAN's step from its k-point to the true top, and the gap of 8.7 eV is HSE06's by our DFT code.", "As the Fermi level rises through the gap, the defect's charge goes from +1 to 0, then −1. (+1/0) lies 0.95 eV above the valence-band top and 7.71 eV below the conduction-band bottom. (0/−1) lies 1.24 eV above the valence-band top and 7.42 eV below the conduction-band bottom.", "Counting from the valence-band top, the study from r²SCAN's energies, in the same gap, has (+1/0) at 0.79 eV; (0/−1) at 1.63 eV.", "At a charge of −1, it has 8 F at 2.68 to 2.82 Å, 4 Ba at 2.79 Å and 2 Ca at 2.90 Å. At a charge of 0, with one unpaired electron and 64% of the atoms' spin on one F, it has 8 F at 2.61 to 2.76 Å, 4 Ba at 2.88 Å and 2 Ca at 3.00 Å. At a charge of +1, it has 2 F at 1.69 Å.", "At a charge of +1, HSE06 leaves a force of 0.8 eV/Å, net of any in the perfect cell, on an atom, so that state might gain up to some tenths of an eV by relaxing.", "In the study in r²SCAN, the last hole at a charge of +1 is bound hardly more deeply, if at all, than one that traps itself in the perfect crystal, which gains 2.13 eV with its self-interaction avoided. So it may belong or pass to the host, and that charge may not be stable. HSE06 often makes so wide a gap too narrow, by a few tenths of an eV or, in the widest, by over 2 eV, so levels may lie further from one edge or both than is given, and one just inside the true gap may be missed."], "on_the_method": {"known_error": "This sort of defect wasn't checked systematically, but donors' levels deeper than 0.1 eV were 0.3 eV from measured ones on average, and anion vacancies' 0.5 eV."}}, "run_times": {"this_property": ["Our DFT code, r²SCAN single point (9 atoms, 64 k-points): 6 s on 4 vCPUs (Intel Xeon).", "Our DFT code, HSE06 single point with band energies (9 atoms, 48 k-points, bands at 5 k-points): 29 s on 16 vCPUs (AMD EPYC).", "Our DFT code, r²SCAN single point with band energies (9 atoms, 135 k-points, bands at 4 k-points): 9 s on 4 vCPUs (Intel Xeon).", "Our DFT code, r²SCAN DFPT Γ-point phonons, permittivity and Born charges with their ground state (9 atoms, 64 k-points, further k-points of its own for the field's response): 17 s on 16 vCPUs (AMD EPYC).", "pydefect, finite-size charge corrections, 13 runs: 2 to 3 s each on 4 vCPUs, summing to 31 s.", "Its runs, timed or not, include those on the perfect crystal, and the semilocal search for the defect's structures."]}}